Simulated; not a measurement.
{"formula": "Fr2AgIrF6", "space_group": "Fm-3m", "property": "refractive index and optical absorption", "method": {"name": "r²SCAN with spin–orbit coupling, by independent particles, with the shift that would give HSE06's gap without the coupling, and without excitons, local fields or phonons", "program": "dft", "known_error": "In our tests it missed 15 measured gaps of compounds of Tl, Pb or Bi by 0.4 eV on average, mostly too low, and eight refractive indices were 4% too high."}, "notes": ["Each transition is smeared by 0.1 eV, which limits how well an onset is placed.", "If this gap lies between the filled and the empty d levels of Ir, excitations within that shell can absorb light far below it.", "The onsets share the error of HSE06's gap. We have no test on such crystals, and in our tests on nine compounds of Pd, Pt or Ir without moments, none an oxide, fluoride or chloride, HSE06 missed the measured gap by 0.3 eV on average, either way.", "The remaining notes are on the crystal's structure and ground state.", "Nearly all the compounds of Fr from which the hull is built are copies of like elements' compounds, so a missing competing phase is likelier than usual.", "r²SCAN puts Cu's and Ag's filled d levels too high, so such a compound's gap is typically 1 to 2 eV too narrow, and can close.", "With spin–orbit coupling a gap in r²SCAN is usually too narrow, so it needn't be nearer the real one than the gap without."], "values": {"refractive_index_at_long_wavelengths": 1.71, "electronic_permittivity": 2.93, "refractive_index_at_589_nm": 1.73, "abbe_number": 47, "onset_of_direct_absorption_at_1_per_μm_eV": 4.31, "onset_above_band_gap_eV": 1.14, "onset_of_direct_absorption_at_10_per_μm_eV": 5.6, "direct_absorption_at_589_nm_per_μm": 0, "efficiency_of_an_ideal_solar_cell_0.5_μm_thick_by_direct_absorption_percent": 0.2}, "structure": {"cell": {"a": 8.99}, "sites": [["Fr", "8c", 0.25, 0.25, 0.25], ["Ag", "4a", 0, 0, 0], ["Ir", "4b", 0.5, 0.5, 0.5], ["F", "24e", 0.2738, 0, 0]], "relaxed_in": "r²SCAN", "starting_structure": "a guess, made by putting other elements into another crystal's structure, with its cell estimated from like compounds, by learned potentials and a fit to DFT's volumes"}, "ground_state": {"method": "r²SCAN", "program": "dft", "energy_above_hull_meV_per_atom": 42, "magnetic_order": "none"}, "notes_on_the_results": {"notes": ["Every transition is moved up by 1.56 eV, which without the coupling would make the least direct gap 3.52 eV, as in HSE06. The coupling narrows r²SCAN's least direct gap by 0.33 eV, to 1.62 eV, which the shift makes 3.18 eV. It narrows r²SCAN's band gap by 0.33 eV, and the same change turns the 3.50 eV in HSE06 into 3.17 eV.", "Direct absorption that is under 1 per μm, but can still matter in a thick piece, begins at the least direct gap of 3.18 eV.", "Up to 10 eV, the mean ε₂, smoothed by 0.1 eV, has peaks of 2.1 at 6.5 eV, 0.78 at 7.5 eV and 2.7 at 9.2 eV.", "Sunlight (AM1.5G) offers 1.1 mA/cm² above the band gap of 3.17 eV, of which a film 500 nm thick on a mirror, with no reflection at its front, absorbs 0.1. With only the radiative loss of a perfect absorber with that gap, a film's efficiency would be 0.2%.", "Without the coupling, by the same functional and shift, absorption would reach 1 per μm at 5.45 eV, which is 1.95 eV above its band gap of 3.50 eV; the index at 589 nm would be 1.73; the Abbe number would be 49.3; a film's efficiency would be 0.1%."]}, "run_times": {"this_property": ["r²SCAN single point (10 atoms, 4×4×4 k-mesh): 6 s on 4 vCPUs (Intel Xeon).", "HSE06 single point (10 atoms, 4×4×4 k-mesh): 8 s on 16 vCPUs (Intel Xeon).", "r²SCAN+SOC single point with band energies (10 atoms, 4×4×4 k-mesh, with a search for the band edges over many further k-points): 41 s on 16 vCPUs (Intel Xeon).", "r²SCAN+SOC single point with independent-particle optics (10 atoms, 5×5×5 k-mesh, 30×30×30 k-mesh for the optics, 84 empty bands): 25 min on 32 vCPUs (Intel Xeon).", "r²SCAN single point with independent-particle optics (10 atoms, 5×5×5 k-mesh, 30×30×30 k-mesh for the optics, 42 empty bands): 3.8 min on 16 vCPUs (Intel Xeon).", "r²SCAN single point with independent-particle optics (10 atoms, 5×5×5 k-mesh, 42 empty bands, k·p interpolation between the k-points): 53 s on 4 vCPUs (Intel Xeon).", "Together these used 15 vCPU-hours."]}}